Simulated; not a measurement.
{"formula": "SrAlF5", "space_group": "I4/m", "property": "Bader charges", "method": {"name": "r²SCAN, with Bader's analysis of the density", "program": "our DFT code", "known_error": "In our tests on over 100 crystals, our DFT code's and VASP's mean charges of an element differed by 0.01 e in the median, and by about 0.3 e at most, in perchlorates, where our DFT code's match a calculation with all the electrons."}, "notes": ["A Bader charge is not an oxidation state: in a salt it's usually smaller, and in an alloy it also counts how the atoms share the space.", "Our own script averages the atoms' charges, and gives any maximum of the density on a bond between two like atoms of a non-metal or metalloid to those atoms.", "The remaining notes are on the crystal's structure and ground state.", "The gap of a halide in r²SCAN is typically 25 to 35% too narrow, by our tests."], "values": {"mean_charges_e": {"Sr": 1.76, "Al": 2.64, "F": -0.88}, "mean_basin_volumes_Å3": {"Sr": 16.9, "Al": 3.0, "F": 13.9}}, "structure": {"cell": {"a": 14.127, "c": 7.146}, "sites": [["Sr", "8h", 0.0518, 0.2218, 0], ["Sr", "8h", 0.2536, 0.4307, 0], ["Al", "4c", 0, 0.5, 0], ["Al", "4e", 0, 0, 0.2523], ["Al", "8h", 0.1824, 0.6653, 0], ["F", "2a", 0, 0, 0], ["F", "2b", 0, 0, 0.5], ["F", "4d", 0, 0.5, 0.25], ["F", "8h", 0.065, 0.3905, 0], ["F", "8h", 0.1147, 0.5535, 0], ["F", "8h", 0.2308, 0.2545, 0], ["F", "16i", 0.0422, 0.881, 0.2425], ["F", "16i", 0.1012, 0.7096, 0.173], ["F", "16i", 0.1057, 0.2446, 0.3278]], "relaxed_in": "r²SCAN", "starting_structure": "a calculated one from the Materials Project"}, "ground_state": {"method": "r²SCAN", "program": "our DFT code", "energy_above_hull_meV_per_atom": 11, "magnetic_order": "none"}, "notes_on_the_results": {"notes": ["The remaining notes are on the crystal's structure and ground state.", "The crystal's relaxation began in space group I4 with 56 atoms in the primitive cell, and ended within 0.03 Å of the higher symmetry of space group I4/m.", "The crystal lies 11 meV per atom above another structure of this formula, a measured one (COD 1545625) in space group P2_1/c."]}, "run_times": {"this_property": ["Our DFT code, r²SCAN single point with Bader charges (56 atoms, 81 k-points): 69 s on 16 vCPUs (Intel Xeon)."]}}